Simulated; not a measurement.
{"step": "MoO(NH)(OH)Cl2* → MoO(NH)Cl2* + OH*", "face": "β-Mo₂N(001)", "about": "Part of a network of reactions for the thermal atomic layer deposition of Mo2N on itself. The slab was cut from the crystal at rev-vdW-DF2's lattice (a = 4.244, c = 7.987 Å), and is 10.3 Å thick, with its lowest 67% of atoms held and Mo and N outermost. In rev-vdW-DF2 it had the lowest surface energy of 12 endings with the film's own formula, of 8 low-index faces that aren't polar, each in its smallest cell. In rev-vdW-DF2's tests of this slab with Cl, CO and an adatom, a finer k-mesh than the energies' moved an energy of adsorption by up to 0.03 eV (1.3%), a wider cell (where the site was the same) by 0.01 eV (0.4%), and more held layers by 0.01 eV (0.6%), where the percentages are of those energies' mean size. In rev-vdW-DF2 3.5% of the bulk crystal's phonon modes are imaginary, down to 125i cm⁻¹, so it may distort, though this slab didn't. By that functional's static energies this ending would take up more N wherever the film is stable, so a lone fragment here binds to a face that would probably be partly covered. Vibrations are taken on a rigid slab, so by the reduced mass the stretch of a bond to one of its N, other than H's, can be a quarter or more too low. The film is taken to be this form of the crystal, though it may grow in another, or be amorphous.", "method": "Plane-wave PAW DFT in our DFT code. rev-vdW-DF2 made the structures and vibrations, from starts that learned potentials proposed, and r²SCAN+rVV10, optB88-vdW and RPBE are single points on those structures. optB88-vdW is close kin to rev-vdW-DF2, so their agreement shows little, and RPBE has no dispersion, so it binds large fragments too weakly. A star marks what is adsorbed. Each fragment is alone in its cell on a clean face, where a film that grows is crowded and rough. Energies are electronic, with no zero-point energy unless they say so. The slab is Mo72N36, with its lowest 72 atoms held, in a cell of 1.08 nm² by 27.5 Å, with a dipole correction. Its k-mesh is 2×2 shifted for structures and 3×3 shifted for energies, which are extrapolated from a Gaussian smearing of 0.2 eV. Each energy had a search for lower electronic states. rev-vdW-DF2's also tested for a magnet, and the other methods have spin only where it found one. Wavenumbers are with the slab held still, so by the reduced mass the stretch of a bond to one of its atoms is too low, by up to about half where that atom is much the lighter. Reactants and products are each at their lowest found, and apart, from runs that aren't among those timed here. Atoms count as bonded within 1.22 times the sum of their covalent radii plus 0.1 Å, and hollows of different stacking aren't told apart.", "search": "The learned potential PET-MAD began 18 scans and 40 guesses with the bonds half made, and refined the lowest, which it also tried at 24 other places. Another learned potential climbed from 32 copies of the lowest tops. DFT tried 2 of the lowest paths, and a lower one may exist. Moves between sites and conformers are taken to be faster than the step. One calculator jumped between all these structures, which is the likely cause of any warning on its trajectory's energy.", "known_errors": ["Against 15 barriers of small molecules on Ru, Rh, Ir and NiAl, derived from measurements (three are those of functionals that match molecular beams, one of them RPBE), the mean absolute error was 0.41 eV (46% of the mean size) in rev-vdW-DF2, 0.50 (55%) in r²SCAN+rVV10, 0.35 (39%) in optB88-vdW and 0.16 (18%) in RPBE. On average rev-vdW-DF2 put the 7 from the gas 0.56 eV (77%) too low, the 5 splittings on the surface 0.29 eV (31%) too low and the 3 recombinations 0.28 eV (22%) too high. In rev-vdW-DF2, 29 differences between them of over 0.2 eV (0.87 on average) were 58% off, and 86% had the right sign. So rev-vdW-DF2 missed our pass mark (0.2 eV and 25%, with differences under 50% off and 85% right in sign). RPBE met it. Trends between faces are barely tested. No measured case had a halogen, a precursor or a large ligand, or was on Mo or a silicide.", "In all 26 whole reactions that were checked against tabulated enthalpies (of metal halides, carbonyls and RuO₄), all four methods put the way from the gaseous precursor to the film too far uphill, by a mean 1.6 to 1.9 eV a molecule (47% to 57% of the mean size). Their spread doesn't show this error, and how it's shared among the steps is unknown.", "A random 162 steps were searched again on PET-MAD alone, about three times as hard and from another seed. In rev-vdW-DF2 its top was over 0.1 eV lower (about 14% of a typical barrier) in 24, and that much higher in 11. Only 10 of the lower ones were converged saddles that lead to the products, and those were at most 0.5 eV lower.", "As a test of the program alone, VASP made r²SCAN+rVV10 single points on the same structures for 1099 steps of smaller fragments without spin. Its barriers differed from our DFT code's by a mean 0.004 eV (0.6% of their mean size), and by at most 0.03."], "outcome": "The top is a saddle that was converged on DFT's forces, with a negative curvature along its mode. DFT relaxations from its two sides gave the structures before and after it. Those could stop at 0.05 eV/Å, so either may be a shelf and no true minimum.", "top_above_the_reactants_eV": {"rev-vdW-DF2": 0.61, "r²SCAN+rVV10": 0.65, "optB88-vdW": 0.59, "RPBE": 0.53, "range": "0.12 eV, 20% of their mean size (0.06 eV without RPBE)"}, "reaction_energy_eV": {"rev-vdW-DF2": -0.35, "r²SCAN+rVV10": -0.28, "optB88-vdW": -0.34, "RPBE": -0.14, "range": "0.21 eV, 76% of their mean size (0.07 eV without RPBE)", "signs": "agree"}, "rates": {"about": "By transition-state theory, at kT/h over the highest in free energy of the top and the two sides, with no tunnelling, diffusion or count of equivalent paths. Where two fragments meet, a constant is per site, and is to be multiplied by both coverages. The adsorbate's atoms vibrate harmonically on a rigid slab, with imaginary modes and those under 50 cm⁻¹ raised to that, which understates the entropy of what is loosely bound.", "°C": [200, 300, 400], "forward": {"rev-vdW-DF2_zero_point_change_to_the_top_eV": -0.02, "rev-vdW-DF2_prefactor_over_the_top_at_300_°C_per_s": "8.3e+12", "log10_rate_constant_per_s": {"rev-vdW-DF2": [6.6, 7.7, 8.5], "r²SCAN+rVV10": [6.2, 7.4, 8.2], "optB88-vdW": [6.9, 7.9, 8.7], "RPBE": [7.5, 8.5, 9.1], "range": [1.3, 1.1, 0.9], "range_without_RPBE": [0.7, 0.5, 0.5]}}, "backward": {"rev-vdW-DF2_zero_point_change_to_the_top_eV": 0.0, "rev-vdW-DF2_prefactor_over_the_top_at_300_°C_per_s": "1.2e+13", "log10_rate_constant_per_s": {"rev-vdW-DF2": [2.8, 4.6, 5.9], "r²SCAN+rVV10": [3.1, 4.9, 6.1], "optB88-vdW": [3.2, 5.0, 6.2], "RPBE": [5.9, 7.2, 8.1], "range": [3.1, 2.6, 2.2], "range_without_RPBE": [0.4, 0.4, 0.3]}}}, "in_rev-vdW-DF2": {"apart": {"MoO(NH)(OH)Cl2*": "Mo to 4 Mo; Cl to 1 Mo; N to 1 Mo; O to 1 Mo (×2)", "MoO(NH)Cl2*": "Mo to 4 Mo; Cl to 1 Mo (×2); N to 1 Mo; O to 1 Mo", "OH*": "O to 2 Mo"}, "along_the_path": {"before": {"eV_against_the_top_on_the_structures_mesh": -0.55, "parting_Mo1–O6_Å": 2.14, "bonded": "Mo to 4 Mo; Cl to 1 Mo; N to 1 Mo; O to 1 Mo (×2)"}, "top": {"eV_against_the_top_on_the_structures_mesh": 0.0, "parting_Mo1–O6_Å": 3.05, "bonded": "Mo to 4 Mo; Cl to 1 Mo; N to 1 Mo; O to 1 Mo (×2)"}, "after": {"eV_against_the_top_on_the_structures_mesh": -0.32, "parting_Mo1–O6_Å": 3.7, "bonded": "Mo to 4 Mo; Cl to 1 Mo; N to 1 Mo; O to 2 Mo; O to 1 Mo"}}, "at_the_top": {"bonds_to_the_slab_Å": {"Mo1–Mo(s)": [2.77, 2.89, 2.96, 3.11], "Cl3–Mo(s)": [2.44], "N4–Mo(s)": [1.94], "O6–Mo(s)": [2.02], "O8–Mo(s)": [2.04]}, "own_bonds_Å": {"Mo1–Cl2": 2.36, "Mo1–Cl3": 2.52, "Mo1–N4": 1.93, "N4–H5": 1.02, "O6–H7": 0.98, "Mo1–O8": 1.8}, "bader_charge_e": -1.74, "bader_charges_e": {"Mo1": 1.58, "Cl2": -0.55, "Cl3": -0.57, "N4": -1.13, "H5": 0.39, "O6": -1.11, "H7": 0.54, "O8": -0.91}, "work_function_eV": {"clean": 4.15, "with_it": 5.13}, "d_band_centre_of_the_bonded_atoms_when_clean_eV": -0.3, "largest_move_of_a_slab_atom_Å": 0.25, "wavenumbers_cm-1": "140i 56 75 105 131 148 165 197 208 230 278 315 337 415 422 479 534 540 687 711 721 842 3392 3630", "structure_Å": "Mo1 0.00 0.00 1.86; Cl2 -0.45 -0.66 4.08; Cl3 -1.94 1.56 2.22; N4 1.18 -1.53 1.82; H5 1.49 -2.09 2.62; O6 -1.87 -2.39 1.55; H7 -2.60 -2.10 2.13; O8 1.19 1.34 1.75; Mo(s) 1.29 1.45 -0.28; Mo(s) -1.65 -1.55 -0.27; Mo(s) 1.27 -1.46 -0.12; Mo(s) -1.67 1.34 -0.19"}}, "run_times": ["a search for a fragment's poses with the learned potential PET-MAD (116 atoms): 1,591 s on 16 vCPUs (AMD EPYC).", "a search for a step's saddles with the learned potential PET-MAD (116 atoms): 2,193 s on 16 vCPUs (AMD EPYC).", "rev-vdW-DF2 search for a saddle and its ends in our DFT code, with the learned potential PET-MAD choosing the steps (116 atoms): 1,012 s on 16 vCPUs (AMD EPYC).", "rev-vdW-DF2 relaxation of a slab in our DFT code (108 atoms): 56 s on 16 vCPUs (AMD EPYC).", "rev-vdW-DF2 single point on a slab in our DFT code, with a search for lower electronic states, 3 runs (108 to 116 atoms): 31 to 1,487 s each on 16 vCPUs (AMD EPYC, Intel Xeon).", "r²SCAN+rVV10 single point on a slab in our DFT code, with a search for lower electronic states, 2 runs (108 to 116 atoms): 227 to 350 s each on 16 vCPUs (AMD EPYC).", "optB88-vdW single point on a slab in our DFT code, with a search for lower electronic states, 2 runs (108 to 116 atoms): 95 to 291 s each on 16 vCPUs (Intel Xeon).", "RPBE single point on a slab in our DFT code, with a search for lower electronic states, 2 runs (108 to 116 atoms): 80 to 122 s each on 16 vCPUs (AMD EPYC, Intel Xeon).", "searches for saddles and their ends with a learned potential, and not DFT (116 atoms): 26 s on one shared H100.", "rev-vdW-DF2 force constants of an adsorbate by finite differences in our DFT code, 2 runs (116 atoms): 545 to 1,573 s each on 16 vCPUs (AMD EPYC, Intel Xeon)."]}